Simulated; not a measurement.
{"formula": "Ta3GaSi", "space_group": "Cmmm", "property": "Bader charges", "method": {"name": "r²SCAN, with Bader's analysis of the density", "program": "our DFT code", "known_error": "In our tests on over 100 crystals, our DFT code's and VASP's mean charges of an element differed by 0.01 e in the median, and by about 0.3 e at most, in perchlorates, where our DFT code's match a calculation with all the electrons."}, "notes": ["Sites are numbered by element in the order of the structure's list, and are given only where an element's atoms differ by 0.05 e or more.", "A Bader charge is not an oxidation state: in a salt it's usually smaller, and in an alloy it also counts how the atoms share the space.", "Our own script averages the atoms' charges, and gives any maximum of the density on a bond between two like atoms of a non-metal or metalloid to those atoms.", "Electrons between the atoms, as in an electride, count as an atom's unless the density has a maximum there.", "The values leave out spin–orbit coupling."], "structure": {"cell": {"a": 9.516, "b": 9.649, "c": 3.485}, "sites": [["Ta", "4e", 0.25, 0.25, 0], ["Ta", "4h", 0.1663, 0, 0.5], ["Ta", "4j", 0, 0.3182, 0.5], ["Ga", "4g", 0.3731, 0, 0], ["Si", "4i", 0, 0.1251, 0]], "relaxed_in": "r²SCAN", "starting_structure": "a calculated one, made by putting other elements into a structure from the Materials Project or the Crystallography Open Database and relaxing it with the learned potential PET-OMat"}, "values": {"mean_charges_e": {"Ta": 0.74, "Ga": -0.96, "Si": -1.26}, "charges_of_unlike_sites_e": {"Ta1": 0.61, "Ta2": 0.85, "Ta3": 0.76}, "mean_basin_volumes_Å3": {"Ta": 15.9, "Ga": 16.1, "Si": 16.1}}, "ground_state": {"method": "r²SCAN", "program": "our DFT code", "energy_above_hull_meV_per_atom": 22, "magnetic_order": "none"}, "run_times": {"this_property": ["Our DFT code, r²SCAN single point with Bader charges (10 atoms, 576 k-points): 48 s on 4 vCPUs (AMD EPYC)."]}}